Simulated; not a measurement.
{"formula": "Ga2SbP", "space_group": "I-42d", "property": "point defect", "of": {"defect": "Sb on Ga's site"}, "method": {"name": "r²SCAN supercell at one k-point, searched from several starting structures in PBEsol, corrected for its size, and set against HSE06's band edges", "program": "VASP 6.6.1, with our DFT code for the band edges and the permittivity, and pydefect 0.10.1 for the correction"}, "notes": ["The remaining notes are on the crystal's structure and ground state.", "The gap in r²SCAN is typically 20 to 30% too narrow, by our tests.", "With spin–orbit coupling a gap in r²SCAN is usually too narrow, so it needn't be nearer the real one than the gap without."], "caution": "Some of these results are doubtful; see the notes after them.", "values": {"host_band_gap_eV": 1.6, "stable_charges": [2, 1, 0, -2], "further_charges_may_be_stable": true, "transition_levels": [{"charges": "+2/+1", "above_valence_band_eV": 0.43, "below_conduction_band_eV": 1.17}, {"charges": "+1/0", "above_valence_band_eV": 0.78, "below_conduction_band_eV": 0.82}, {"charges": "0/-2", "above_valence_band_eV": 1.56, "below_conduction_band_eV": 0.04}], "formation_energy_with_fermi_level_at_valence_band_top_eV": {"+2": 0.79, "+1": 1.22, "0": 2.0, "-1": 3.55, "-2": 5.11, "-3": 7.14}, "formation_energy_with_fermi_level_in_mid_gap_eV": 2.0, "growth_for_these_energies": {"favours_the_defect": "most", "chemical_potentials_from_elements_at_0_K_eV": {"Sb": 0.0, "Ga": -0.47}, "in_equilibrium_with": ["the phases into which the crystal would decompose, in its place", "elemental Sb", "solid GaSb from the Materials Project"]}, "opposite_growth": {"chemical_potentials_from_elements_at_0_K_eV": {"Sb": -0.47, "Ga": 0.0}, "in_equilibrium_with": ["the phases into which the crystal would decompose, in its place", "elemental Ga", "solid GaSb from the Materials Project"], "adds_to_formation_energy_eV": 0.94}, "unpaired_electrons": {"+2": 0, "+1": 1, "0": 0, "-2": 0}, "capture_of_a_carrier": {"charge_before": 1, "captures": "electron", "zero_phonon_line_eV": 0.82, "relaxation_energy_eV": 0.22, "mean_phonon_energy_meV": 27, "huang_rhys_factor": null, "classical_barrier_to_nonradiative_capture_eV": 0.41, "emission_peak_if_radiative_eV": 0.6, "emission_width_at_300_K_eV": 0.26}}, "structure": {"cell": {"a": 5.795, "c": 11.494}, "sites": [["Ga", "8d", 0.2872, 0.25, 0.125], ["Sb", "4a", 0, 0, 0], ["P", "4b", 0, 0, 0.5]], "relaxed_in": "r²SCAN", "starting_structure": "a calculated one from the Alexandria database"}, "ground_state": {"method": "r²SCAN", "program": "our DFT code", "energy_above_hull_meV_per_atom": 37, "magnetic_order": "none"}, "notes_on_the_results": {"notes": ["Charges from +2 to −4 were calculated, in a supercell of 48 atoms whose images lie 10.8 Å apart. There, at one mean-value k-point, away from Γ, VASP relaxed 28 defect structures with PBEsol, and then, with r²SCAN, the best at each charge that the defect held. A relaxation stops, often at its first step in the second functional, once it is predicted to gain under 4 meV more in the first or 8 meV in the second, and that gain is counted. One that runs out of steps may have up to 50 meV left. The size correction (after Kumagai and Oba) uses a static permittivity of 14.0.", "Aligned by the mean electrostatic potential, HSE06's valence-band top lies 0.19 eV below r²SCAN's, and its conduction-band bottom 0.19 eV above r²SCAN's, whose gap is 1.21 eV with the supercell's settings. These values leave out spin–orbit coupling, which narrows the ground state's gap by 0.10 eV. Unless it is said below, a deep level stays put while those edges move, so its depth changes by that edge's shift.", "The level (0/−2) takes more than one electron at once, but there the charge −1 lies 0.00 eV higher, so near that a negative U isn't shown.", "At a charge of +2, it has 2 P at 2.54 Å and 2 Sb at 2.81 Å, where Ga had 2 P at 2.38 Å and 2 Sb at 2.63 Å. At a charge of +1, with one unpaired electron and 78% of the atoms' spin on two P and two Sb, it has 2 P at 2.63 Å and 2 Sb at 2.85 Å, where Ga had 2 P at 2.38 Å and 2 Sb at 2.63 Å. At a charge of 0, it has 2 P at 2.68 Å and 2 Sb at 2.89 Å, where Ga had 2 P at 2.38 Å and 2 Sb at 2.63 Å, and lies 0.4 Å off the site. At a charge of −2, it has 2 P at 2.64 to 3.02 Å, 1 Ga at 2.68 Å and 2 Sb at 2.87 to 3.27 Å, where Ga had 2 P at 2.38 Å and 2 Sb at 2.63 Å, and lies 0.8 Å off the site, and one P atom has moved 1.1 Å away from the defect's site.", "These energies put the crystal 37 meV per atom above its competing phases of other formulas, so it is taken as level with them, which narrows the chemical potentials' range or fixes them.", "At a charge of +1 the defect can capture an electron from the conduction-band bottom, which frees 0.82 eV. The atoms then move, by 5.4 amu^½ Å in mass-weighted distance, and give 0.22 eV to phonons, so the emission peaks at 0.60 eV. By the forces that set off that motion, the phonons' mean energy is 27 meV, and so the Huang–Rhys factor is 8.3. That makes the band 0.18 eV wide at half its height in the cold, and 0.26 eV at 300 K. The two states' parabolas cross 0.41 eV up, which is the classical barrier to capture without light. Any error in HSE06's gap passes into these energies. Stiff modes rule the phonons' mean energy, and far softer ones the atoms' motion, so that Huang–Rhys factor can't be trusted. In our tests in GaN, this method's emission peaks were 0.15 to 0.9 eV too low.", "That near the conduction-band bottom, and at so high a charge, (0/−2) may not lie in the gap at all, given the error of the correction for the cell's size.", "These numbers aren't settled, and are only for information. With the Fermi level at the valence-band top, the formation energy came out at 9.61 eV at a charge of −4.", "At a charge of −3, where it isn't stable, the last carriers may be the band's own, which only so small a cell holds near the defect. The level (0/−2) lies inside r²SCAN's own conduction band, and would leave the gap if it moved with that edge to HSE06's. Only the nearest neighbours are listed, so longer bonds may be left out."], "on_the_method": {"known_error": "This sort of defect wasn't checked systematically, but donors' levels deeper than 0.1 eV were 0.4 eV from measured ones on average, and anion vacancies' 0.6 eV; formation energies were 0.5 eV off for Schottky and Frenkel pairs, nearly all in halides, and a like calculation of neutral oxygen vacancies was 0.8 eV off."}}, "run_times": {"this_property": ["Our DFT code, r²SCAN single point (8 atoms, 75 k-points): 10 s on 4 vCPUs (Intel Xeon Platinum 8259CL).", "Our DFT code, HSE06 single point with band energies (8 atoms, 75 k-points, bands at 3 k-points): 62 s on 16 vCPUs (Intel Xeon).", "Our DFT code, r²SCAN single point with band energies (8 atoms, 5×5×5 k-mesh, bands at 4 k-points): 13 s on 4 vCPUs (Intel Xeon Platinum 8259CL).", "Our DFT code, r²SCAN DFPT Γ-point phonons, permittivity and Born charges with their ground state (8 atoms, 147 k-points, 9×9×9 k-mesh for the density and further k-points of its own for the field's response): 66 s on 16 vCPUs (AMD EPYC).", "pydefect, finite-size charge corrections, 30 runs: 2 to 3 s each on 4 vCPUs, summing to 68 s.", "Its runs, timed or not, include those on the perfect crystal, and any on an element, but not those behind its hull of competing phases."]}}